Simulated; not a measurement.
{"formula": "KPrPdO3", "space_group": "C2/m", "property": "infrared spectrum", "method": {"name": "r²SCAN, from the harmonic vibrations at Γ and the Born charges", "program": "our DFT code", "known_error": "In our tests of r²SCAN on 200 measured infrared and Raman lines of 41 crystals, half of the frequencies were within 1.6% and nine in ten within 7%, soft ones worst, but no intensity was compared with a measurement; none of those tests used our PAW files with 4f in the core."}, "notes": ["By symmetry, the optical modes are 12Ag + 6Bg, seen in Raman spectra alone; and 5Au + 10Bu, seen in infrared spectra alone.", "Only a few kinds of bond are examined in naming a mode's motion, so it may also stretch others.", "The lines are at their harmonic, transverse frequencies. Stability away from Γ wasn't calculated. Intensities are areas, averaged over directions and for a mole of the formula as it's written. A relative one has the largest as 100, and is null where symmetry forbids the line. Brackets give the direction of the field that is absorbed. Only the main shares of the kinetic energy are given.", "The remaining notes are on the crystal's structure and ground state.", "Pr is calculated as trivalent, with its 4f electrons held in the core, so their moment and levels are left out. Its PAW file is pslibrary's, regenerated with an added f projector that was set by agreement with VASP.", "Pr's filled 4f level can really lie above the anions' bands, and narrow the gap greatly."], "caution": "Some of these results are doubtful; see the notes after them.", "structure": {"cell": {"a": 13.348, "b": 3.966, "c": 7.435, "beta": 105.3}, "sites": [["K", "4i", 0.1425, 0, 0.0652], ["Pr", "4i", 0.1495, 0, 0.5806], ["Pd", "4i", 0.4939, 0, 0.7279], ["O", "4i", 0.0064, 0, 0.3028], ["O", "4i", 0.3332, 0, 0.6359], ["O", "4i", 0.3484, 0, 0.2157]], "relaxed_in": "r²SCAN", "starting_structure": "a measured one from the Crystallography Open Database"}, "values": {"infrared_active_lines": 15, "strongest_line_cm-1": 631, "its_intensity_km_per_mol": 1120, "total_intensity_km_per_mol": 3858, "highest_polar_longitudinal_frequency_cm-1": 711, "lines": [{"frequency_cm-1": 88, "symmetry": "Bg", "relative_intensity": null, "raman_active": true, "kinetic_energy": "Pr 57%, K 26%"}, {"frequency_cm-1": 96, "symmetry": "Ag", "relative_intensity": null, "raman_active": true, "kinetic_energy": "Pr 68%"}, {"frequency_cm-1": 97, "symmetry": "Au (∥ b)", "relative_intensity": 0, "raman_active": false, "kinetic_energy": "K 77%, Pr 23%"}, {"frequency_cm-1": 102, "symmetry": "Ag", "relative_intensity": null, "raman_active": true, "kinetic_energy": "Pd 72%"}, {"frequency_cm-1": 105, "symmetry": "Bg", "relative_intensity": null, "raman_active": true, "kinetic_energy": "K 72%"}, {"frequency_cm-1": 116, "symmetry": "Bg", "relative_intensity": null, "raman_active": true, "kinetic_energy": "Pd 56%, Pr 29%"}, {"frequency_cm-1": 127, "symmetry": "Bu (⊥ b)", "relative_intensity": 0, "raman_active": false, "kinetic_energy": "K 75%, Pr 22%"}, {"frequency_cm-1": 130, "symmetry": "Au (∥ b)", "relative_intensity": 20, "raman_active": false, "kinetic_energy": "Pd 44%, Pr 34%"}, {"frequency_cm-1": 131, "symmetry": "Ag", "relative_intensity": null, "raman_active": true, "kinetic_energy": "Pd 66%, K 25%"}, {"frequency_cm-1": 137, "symmetry": "Bu (⊥ b)", "relative_intensity": 8, "raman_active": false, "kinetic_energy": "Pd 54%, K 29%"}, {"frequency_cm-1": 148, "symmetry": "Ag", "relative_intensity": null, "raman_active": true, "kinetic_energy": "K 66%, Pr 18%"}, {"frequency_cm-1": 173, "symmetry": "Bu (⊥ b)", "relative_intensity": 10, "raman_active": false, "kinetic_energy": "K 50%, Pd 23%, Pr 21%"}, {"frequency_cm-1": 175, "symmetry": "Ag", "relative_intensity": null, "raman_active": true, "kinetic_energy": "K 72%, O 15%"}, {"frequency_cm-1": 181, "symmetry": "Bu (⊥ b)", "relative_intensity": 8, "raman_active": false, "kinetic_energy": "Pd 36%, Pr 34%, K 20%"}, {"frequency_cm-1": 193, "symmetry": "Ag", "relative_intensity": null, "raman_active": true, "kinetic_energy": "Pr 45%, O 40%"}, {"frequency_cm-1": 222, "symmetry": "Ag", "relative_intensity": null, "raman_active": true, "kinetic_energy": "O 45%, Pr 42%"}, {"frequency_cm-1": 260, "symmetry": "Bu (⊥ b)", "relative_intensity": 11, "raman_active": false, "kinetic_energy": "O 92%"}, {"frequency_cm-1": 266, "symmetry": "Bg", "relative_intensity": null, "raman_active": true, "kinetic_energy": "O 99%"}, {"frequency_cm-1": 293, "symmetry": "Au (∥ b)", "relative_intensity": 12, "raman_active": false, "kinetic_energy": "O 94%"}, {"frequency_cm-1": 294, "symmetry": "Ag", "relative_intensity": null, "raman_active": true, "kinetic_energy": "O 95%"}, {"frequency_cm-1": 309, "symmetry": "Bu (⊥ b)", "relative_intensity": 22, "raman_active": false, "kinetic_energy": "O 94%"}, {"frequency_cm-1": 323, "symmetry": "Bu (⊥ b)", "relative_intensity": 18, "raman_active": false, "kinetic_energy": "O 92%"}, {"frequency_cm-1": 331, "symmetry": "Au (∥ b)", "relative_intensity": 19, "raman_active": false, "kinetic_energy": "O 95%"}, {"frequency_cm-1": 349, "symmetry": "Ag", "relative_intensity": null, "raman_active": true, "kinetic_energy": "O 96%"}, {"frequency_cm-1": 362, "symmetry": "Bu (⊥ b)", "relative_intensity": 16, "raman_active": false, "kinetic_energy": "O 89%"}, {"frequency_cm-1": 363, "symmetry": "Bg", "relative_intensity": null, "raman_active": true, "kinetic_energy": "O 94%"}, {"frequency_cm-1": 374, "symmetry": "Ag", "relative_intensity": null, "raman_active": true, "kinetic_energy": "O 96%"}, {"frequency_cm-1": 464, "symmetry": "Bu (⊥ b)", "relative_intensity": 89, "raman_active": false, "kinetic_energy": "O 86%", "motion": "stretches Pd–O"}, {"frequency_cm-1": 487, "symmetry": "Ag", "relative_intensity": null, "raman_active": true, "kinetic_energy": "O 87%", "motion": "stretches Pd–O"}, {"frequency_cm-1": 533, "symmetry": "Bu (⊥ b)", "relative_intensity": 13, "raman_active": false, "kinetic_energy": "O 100%", "motion": "stretches Pd–O"}, {"frequency_cm-1": 546, "symmetry": "Ag", "relative_intensity": null, "raman_active": true, "kinetic_energy": "O 100%", "motion": "stretches Pd–O"}, {"frequency_cm-1": 624, "symmetry": "Bg", "relative_intensity": null, "raman_active": true, "kinetic_energy": "O 86%", "motion": "stretches Pd–O"}, {"frequency_cm-1": 631, "symmetry": "Au (∥ b)", "relative_intensity": 100, "raman_active": false, "kinetic_energy": "O 86%", "motion": "stretches Pd–O"}]}, "ground_state": {"method": "r²SCAN", "program": "our DFT code", "energy_above_hull_meV_per_atom": 0, "magnetic_order_without_4f_moments": "none"}, "notes_on_the_results": {"notes": ["The second strongest line, at 464 cm⁻¹, is 89% as strong as the strongest, so a small error could make them change places.", "The Born charges, as means over directions and each element's atoms, are 1.27 for K, 3.92 for Pr, 1.47 for Pd and −2.22 for O. A line's dipole needn't follow from the mean Born charges, since their principal values run from 2.90 to 4.73 for Pr, from −0.52 to 2.73 for Pd and from −4.09 to −1.05 for O.", "The remaining notes are on the crystal's structure and ground state.", "In our tests on compounds of Rh, Ir, Pd, Pt or Au with oxygen or a halogen, so narrow a gap in r²SCAN was typically 45 to 65% narrower than HSE06's, which may itself be too wide."]}, "run_times": {"this_property": ["Our DFT code, r²SCAN DFPT Γ-point phonons, permittivity and Born charges with their ground state (12 atoms, 128 k-points, 400-point k-mesh for the field's response in a reduced basis, 720-point k-mesh for the sum of the electric susceptibility): 12 min on 16 vCPUs (AMD EPYC)."]}}